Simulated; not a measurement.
{"formula": "Cs4YAc3O8", "space_group": "R-3m", "property": "electric field gradients and quadrupole couplings", "method": {"name": "r²SCAN", "program": "dft", "known_error": "In our tests on 74 crystals, 83 quadrupole couplings of various elements lay typically 10% from the measured ones, and within 25% four times in five, though small ones can be far off."}, "notes": ["The gradients are for atoms at rest. Vzz is the tensor's principal value of largest size. A coupling is the size of eQVzz/h, for the isotope's tabulated quadrupole moment Q (Stone, IAEA, INDC(NDS)-0833, 2021). A site's number counts its element's sites in the structure's order.", "We haven't compared a gradient at Ac with measurement, so the known error doesn't cover it.", "The values leave out spin–orbit coupling.", "The remaining notes are on the crystal's structure and ground state.", "The gap in r²SCAN is typically 20 to 30% too narrow, by our tests.", "With spin–orbit coupling a gap in r²SCAN is usually too narrow, so it needn't be nearer the real one than the gap without."], "structure": {"cell": {"a": 7.614, "c": 20.787}, "sites": [["Cs", "3a", 0, 0, 0], ["Cs", "9e", 0.5, 0, 0], ["Y", "3b", 0, 0, 0.5], ["Ac", "9d", 0.5, 0, 0.5], ["O", "6c", 0, 0, 0.2255], ["O", "18h", 0.1567, 0.8433, 0.5569]], "relaxed_in": "r²SCAN", "starting_structure": "a calculated one from the Alexandria database"}, "values": {"sites": {"Cs1": {"Vzz_1e21_V_per_m2": -12.1, "asymmetry": 0.0, "isotope": "133Cs", "quadrupole_coupling_size_MHz": 1.0, "highest_NQR_line_MHz": 0.215}, "Cs2": {"Vzz_1e21_V_per_m2": -21.1, "asymmetry": 0.27, "isotope": "133Cs", "quadrupole_coupling_size_MHz": 1.75, "highest_NQR_line_MHz": 0.372}, "Y": {"Vzz_1e21_V_per_m2": 7.32, "asymmetry": 0.0}, "Ac": {"Vzz_1e21_V_per_m2": 53.9, "asymmetry": 0.33}, "O1": {"Vzz_1e21_V_per_m2": 1.62, "asymmetry": 0.0, "Vzz_axis": "along c", "isotope": "17O", "quadrupole_coupling_size_MHz": 1.0, "highest_NQR_line_MHz": 0.3}, "O2": {"Vzz_1e21_V_per_m2": 1.76, "asymmetry": 0.61, "Vzz_axis": "towards a neighbouring Y", "isotope": "17O", "quadrupole_coupling_size_MHz": 1.09, "highest_NQR_line_MHz": 0.307}}}, "ground_state": {"method": "r²SCAN", "program": "dft", "energy_above_hull_meV_per_atom": 27, "magnetic_order": "none"}, "notes_on_the_results": {"notes": ["By Löwdin's projections, O1's p orbital along the axis of Vzz holds 1.60 electrons, and the two across it 1.63 each on average; O2's p orbital along the axis of Vzz holds 1.62 electrons, and the two across it 1.65 each on average. These counts move charge from anions to cations, so they compare only between sites with like neighbours, and to about 0.03 electron. In our tests an imbalance of under 0.2 electron followed the gradient poorly."]}, "run_times": {"this_property": ["r²SCAN single point with electric field gradients (16 atoms, 5×5×5 k-mesh): 36 s on 4 vCPUs (Intel Xeon).", "r²SCAN single point (16 atoms, 5×5×5 k-mesh): 47 s on 4 vCPUs (Intel Xeon).", "Together these used 5.5 vCPU-minutes."]}}